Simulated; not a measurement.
{"formula": "Ca8Rh2Ir", "space_group": "Cm", "property": "Bader charges", "method": {"name": "r²SCAN, with Bader's analysis of the density", "program": "our DFT code", "known_error": "In our tests on over 100 crystals, our DFT code's and VASP's mean charges of an element differed by 0.01 e in the median, and by about 0.3 e at most, in perchlorates, where our DFT code's match a calculation with all the electrons."}, "notes": ["Sites are numbered by element in the order of the structure's list, and are given only where an element's atoms differ by 0.05 e or more.", "A Bader charge is not an oxidation state: in a salt it's usually smaller, and in an alloy it also counts how the atoms share the space.", "Our own script averages the atoms' charges, and gives any maximum of the density on a bond between two like atoms of a non-metal or metalloid to those atoms.", "Electrons between the atoms, as in an electride, count as an atom's unless the density has a maximum there.", "The values leave out spin–orbit coupling."], "values": {"mean_charges_e": {"Ca": 1.13, "Rh": -3.03, "Ir": -2.98}, "charges_of_unlike_sites_e": {"Ca1": 1.15, "Ca2": 1.19, "Ca3": 1.21, "Ca4": 1.03, "Ca5": 1.12}, "mean_basin_volumes_Å3": {"Ca": 19.0, "Rh": 56.6, "Ir": 53.0}}, "structure": {"cell": {"a": 8.493, "b": 12.829, "c": 6.273, "beta": 111.26}, "sites": [["Ca", "2a", 0, 0, 0], ["Ca", "2a", 0.2993, 0, 0.6072], ["Ca", "4b", 0.1321, 0.2977, 0.7762], ["Ca", "4b", 0.3558, 0.3683, 0.3748], ["Ca", "4b", 0.4374, 0.1361, 0.1691], ["Rh", "4b", 0.1654, 0.1855, 0.3249], ["Ir", "2a", 0.64, 0, 0.9929]], "relaxed_in": "r²SCAN", "starting_structure": "a calculated one from the Alexandria database"}, "ground_state": {"method": "r²SCAN", "program": "our DFT code", "energy_above_hull_meV_per_atom": 75, "magnetic_order": "none"}, "run_times": {"this_property": ["Our DFT code, r²SCAN single point with Bader charges (11 atoms, 288 k-points): 26 s on 16 vCPUs (AMD EPYC)."]}}